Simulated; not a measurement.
{"formula": "La2Co2Sn", "space_group": "C2/c", "property": "plasma frequency and Fermi velocity", "method": {"name": "r²SCAN", "program": "The DFT code and BoltzTraP2 26.3.1", "known_error": "In our tests on 28 metals, its plasma frequencies missed the measured ones by 13% in the median and were mostly too high, most of all in the magnets Fe and FeSn, at 1.7 and 2.6 times the measured."}, "notes": ["BoltzTraP2 interpolated the bands from 3968 irreducible k-points. The sums over the Fermi surface are at 300 K, without spin–orbit coupling. The plasma frequency is Drude's, unscreened. All electrons are taken to have one mean free path λ, which isn't calculated. Correlations that make electrons heavier are left out.", "These are the figures of the magnetic order that is given, and can change much with that order.", "The remaining notes are on the crystal's structure and ground state.", "r²SCAN puts the magnetic metals Cr, Fe and Co too low in energy beside many of their compounds, so one that has been made can seem unstable, most of all where that element is among its competing phases.", "r²SCAN can give a metal moments that are too large, or that the real one lacks, and can choose the wrong order."], "values": {"plasma_frequency_eV": 1.35, "rms_fermi_velocity_1e5_m_per_s": 1.67, "resistivity_times_mean_free_path_1e-16_ohm_m2": 49.9, "lowest_plasma_frequency_eV": 1.21, "highest_plasma_frequency_eV": 1.49, "resistivity_times_mean_free_path_along_best_axis_1e-16_ohm_m2": 43.4, "resistivity_times_mean_free_path_along_worst_axis_1e-16_ohm_m2": 60.5}, "structure": {"cell": {"a": 10.053, "b": 5.863, "c": 8.036, "beta": 103.56}, "sites": [["La", "8f", 0.1493, 0.1354, 0.15], ["Co", "8f", 0.1553, 0.3489, 0.4983], ["Sn", "4e", 0, 0.631, 0.25]], "relaxed_in": "r²SCAN", "starting_structure": "a guess, made by putting other elements into a known structure and scaling its cell"}, "ground_state": {"method": "r²SCAN", "program": "dft", "energy_above_hull_meV_per_atom": 169, "magnetic_order": "antiferromagnetic"}, "notes_on_the_results": {"notes": ["The plasma frequency is 1.49 eV at 6° from a, 1.33 along b and 1.21 at 6° from the normal to the ab plane, with a root mean square of 1.35. On their own k-mesh, these sums have 0.58 states per eV and atom at the Fermi level.", "The resistivity times λ is 43.4 × 10⁻¹⁶ Ω m² at 10° from a, 48.6 along b and 60.5 at 10° from the normal to the ab plane, with a harmonic mean of 49.9."]}, "run_times": {"this_property": ["r²SCAN single point with band energies, 13 runs (10 atoms, 405 k-points, spin-polarised): from 76 s (bands at 485 k-points) to 2.4 min (bands at 661 k-points) on 16 vCPUs (AMD EPYC), summing to 20 min.", "BoltzTraP2, band interpolation and Boltzmann transport, 3 runs (10 atoms, 14 bands): from 6 s (162 irreducible k-points) to 10 s (1,284 irreducible k-points) on 4 vCPUs (AMD EPYC), summing to 22 s.", "BoltzTraP2, band interpolation and Boltzmann transport (10 atoms, 14 bands, 3,968 irreducible k-points): 41 s on 32 vCPUs (AMD EPYC).", "Together these used 5.8 vCPU-hours."]}}